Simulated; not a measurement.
{"formula": "Nb6CoGa2", "space_group": "P-62m", "property": "relaxed structure and formation energy", "method": {"name": "r²SCAN", "program": "dft", "known_error": "On alloys and other crystals with few anions or none in our tests, it missed measured formation enthalpies by 0.05 eV per atom and volumes by 1.5% on average. Its competing phases and elements may have used any of our builds. Put on one zero, their energies agreed within 0.13 meV per atom in nine of ten, but about one magnetic run in fifty ended in another state."}, "notes": ["A learned potential took the relaxation's first steps, and DFT finished it. No distortion of lower symmetry was looked for, except any that an order of spins or orbitals brings, so the crystal may be unstable against one.", "The hull is built from a list of measured and predicted phases of these elements, in the same method. Most of those were relaxed by a learned potential and then loosely by DFT, which in a few left the potential's cell as it was.", "In our tests the cohesive energies of 22 transition metals missed by 0.4 eV per atom on average, and a compound carries its elements' errors in proportion.", "The states at the Fermi level are averaged over about 0.1 eV.", "A label such as Nb1 counts that element's sites, in the structure's order.", "The formation energy is relative to bcc Nb, ferromagnetic fcc Co (lower in r²SCAN than its usual form) and α-Ga.", "Our list of phases has no other structure of this formula, so none was compared.", "r²SCAN puts the magnetic metals Cr, Fe and Co too low in energy beside many of their compounds, so one that has been made can seem unstable, most of all where that element is among its competing phases. In our tests, the formation energies of CoSb, Co₂P, Zr₂Co, HfCo₂, FeGe, FeSi and Cr₃Si lay about 0.1 to 0.2 eV per atom above measured ones, but those of Pt's alloys with Cr or Fe (CrPt₃, FePt, FePt₃ and Fe₃Pt) lay about as far below."], "values": {"formation_energy_eV_per_atom": -0.251, "energy_above_hull_meV_per_atom": 30, "cohesive_energy_eV_per_atom": 5.69, "band_gap_eV": 0.0, "states_at_fermi_level_per_eV_per_atom": 0.57, "unenhanced_sommerfeld_coefficient_mJ_per_K2_per_mol_of_atoms": 1.35, "density_g_per_cm3": 8.38, "volume_Å3_per_atom": 16.65, "magnetic_order": "none", "dimensions_of_bonding": 3, "is_polar": false, "nearest_neighbours_Å": {"Nb–Co": 2.47, "Nb–Ga": 2.72}, "neighbours": {"Nb1": "4 Ga at 2.74 Å, 1 Co at 2.94 Å and 8 Nb (2 at 2.94, 4 at 3.08 and 2 at 3.38 Å)", "Nb2": "2 Co at 2.47 Å (86° apart), 2 Ga at 2.72 Å and 10 Nb at 2.94 to 3.38 Å", "Co": "9 Nb (6 at 2.47 and 3 at 2.94 Å)", "Ga": "9 Nb (3 at 2.72 and 6 at 2.74 Å)"}, "shortest_distances_of_other_pairs_Å": {"Co–Co": 3.38, "Ga–Ga": 3.38}, "lowest_mixture_of_other_formulas": [{"formula": "Nb3Ga2", "space_group": "P4/mbm", "share_of_atoms": 0.556, "formation_energy_eV_per_atom": -0.449, "structure_is_from": "the Materials Project"}, {"formula": "Nb2Co", "space_group": "I4/mcm", "share_of_atoms": 0.333, "formation_energy_eV_per_atom": -0.094, "structure_is_by_analogy": true}, {"formula": "Nb", "share_of_atoms": 0.111}], "energy_above_that_mixture_meV_per_atom": 30}, "structure": {"cell": {"a": 7.153, "c": 3.382}, "sites": [["Nb", "3f", 0.4113, 0, 0], ["Nb", "3g", 0.7479, 0, 0.5], ["Co", "1a", 0, 0, 0], ["Ga", "2d", "1/3", "2/3", 0.5]], "relaxed_in": "r²SCAN", "before_relaxation": {"source": "a calculated one from the Alexandria database", "space_group": "P-62m", "cell": {"a": 7.194, "c": 3.402}, "sites": [["Nb", "3f", 0.4092, 0, 0], ["Nb", "3g", 0.747, 0, 0.5], ["Co", "1a", 0, 0, 0], ["Ga", "2d", "1/3", "2/3", 0.5]]}}, "notes_on_the_results": {"notes": ["No lower state came from starting with parallel or opposed spins."]}, "run_times": {"relaxation_and_ground_state": ["The learned potential PET-OMat, first guess at the structure, which DFT may not use (9 atoms): 10 s on 4 vCPUs (AMD EPYC).", "r²SCAN single point, 10 runs: from 10 s (9 atoms, 275 k-points, light settings) to 50 s (18 atoms, 150 k-points, spin-polarised, light settings) on 4 vCPUs (AMD EPYC), summing to 3.4 min.", "r²SCAN single point, 2 runs (18 atoms, spin-polarised, light settings): 35 s (198 k-points) and 43 s (216 k-points) on 16 vCPUs (AMD EPYC).", "r²SCAN relaxation (9 atoms, 297 k-points, 6 steps): 27 s on 4 vCPUs (AMD EPYC).", "r²SCAN single point with band energies (9 atoms, 432 k-points, bands at 140 k-points): 10 s on 16 vCPUs (AMD EPYC).", "Together these used 39 vCPU-minutes."]}}